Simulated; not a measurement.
{"formula": "Rb3PdO2", "space_group": "Pnnm", "property": "Bader charges", "method": {"name": "r²SCAN+rVV10, with Bader's analysis of the density", "program": "our DFT code", "known_error": "In our tests on over 100 crystals, our DFT code's and VASP's mean charges of an element differed by 0.01 e in the median, and by about 0.3 e at most, in perchlorates, where our DFT code's match a calculation with all the electrons."}, "notes": ["A Bader charge is not an oxidation state: in a salt it's usually smaller, and in an alloy it also counts how the atoms share the space.", "Our own script averages the atoms' charges, and gives any maximum of the density on a bond between two like atoms of a non-metal or metalloid to those atoms.", "The remaining notes are on the crystal's structure and ground state.", "Without a U, the gap in r²SCAN+rVV10 of a compound with moments on an open d shell can be several times too narrow.", "r²SCAN+rVV10 can choose the wrong magnetic order, or give one to a crystal that really has none."], "structure": {"cell": {"a": 6.022, "b": 10.85, "c": 4.49}, "sites": [["Rb", "2a", 0, 0, 0], ["Rb", "4g", 0.391, 0.2362, 0], ["Pd", "2c", 0, 0.5, 0], ["O", "4g", 0.2509, 0.6126, 0]], "relaxed_in": "r²SCAN+rVV10", "starting_structure": "a calculated one from the Alexandria database"}, "values": {"mean_charges_e": {"Rb": 0.78, "Pd": 0.05, "O": -1.2}, "mean_basin_volumes_Å3": {"Rb": 26.9, "Pd": 31.6, "O": 17.2}}, "ground_state": {"method": "r²SCAN+rVV10", "program": "our DFT code", "energy_above_hull_meV_per_atom": 55, "magnetic_order": "antiferromagnetic"}, "run_times": {"this_property": ["Our DFT code, r²SCAN+rVV10 single point with Bader charges (24 atoms, 60 k-points, spin-polarised): 44 s on 16 vCPUs (Intel Xeon)."]}}